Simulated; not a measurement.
{"film": "amorphous MgAl₂O₄", "gas": "N₂", "method": "Plane-wave PAW DFT in VASP 6.6.1, at Γ, in fixed periodic cells with one neutral molecule or atom of the gas. The learned potential PET-MAD-S 1.6, with D3, proposed the sites and paths, and chose the optimiser's steps. Any structure here was then relaxed on r²SCAN+rVV10's own forces, with a cutoff of 400 eV and VASP's standard PAW datasets for most non-metals. Those settings also gave the vibrations, and leave multiple bonds such as N₂'s about 1% too long. Energies are single points at those structures, with more accurate datasets and a cutoff of 600 eV, in r²SCAN+rVV10, rev-vdW-DF2, PBE0-D3(BJ) and r²SCAN. The last lacks long-range dispersion, and any of them may prefer another site or path than the first's. Spin is assumed to be absent. Energies have no zero-point or thermal term, unless they say so.", "cells": "The film is modelled by 6 periodic cells, with no surface, which were chosen from 8 for a low energy and a wide gap. First the learned potential PET-MAD-S 1.6 quenched them from the melt at a median of about 60 K/ps, with springs to keep hot anions from pairing. r²SCAN, in an earlier build of our DFT code, then aged each by keeping whichever of over 100 local disturbances lowered it, and r²SCAN+rVV10 relaxed it to zero stress. This case tried 5 of them, with their atoms relaxed again in VASP.", "check_against_measurements": "This case has no verdict of its own. r²SCAN+rVV10's medians, with zero-point energy, were compared with measurements by marks that were set beforehand. Plain, melt-quenched amorphous SiO₂ passes, against silica glass. For He, Ne, H₂, O₂, Ar and N₂ the barriers to diffusion are off by 0.11 eV (14%) on average, and the permeabilities, at 200 to 1,000 °C, by a factor of 5. With Kr too, the permeabilities' activation energies are off by 0.16 eV (19%). Ar's barriers are too high, and O₂'s and N₂'s too low. SiO₂ of ordinary density that was built by bond switching is too open: its permeabilities are about 30 times too high, and their activation energies just miss their mark of 25%. A looser set of four barriers to diffusion, whose real films may differ from these cells, is off by 44%, and misses its mark of 35%. He's in amorphous ZrSiO₄ is within 1%, and water's is too low by under 10% in SiO₂ and by about a quarter in porous SiCOH, but H₂'s in hydrogenated carbon is six times too high. Against membranes that probably have pores or defects, with no mark, the activation energies of He and H₂ in SiC:H are six to eight times too high, and in the most methylated SiCOH, He's is about 20% too high and CO₂'s a third of the measured one. So a deposited film may pass a gas far more easily than these cells do.", "known_errors": "These are of the barrier to permeation in r²SCAN+rVV10, with percentages of the values' mean size. A case's cells scatter by 0.42 eV (37%) on average, as a standard deviation, so a median of five is itself rough. In cells of 22 films, nearly all of light elements, eight k-points or single points in a second code (our DFT code) each moved it by under 0.01 eV (under 1%) on average. Relaxing at the final settings moved it by 0.02 eV (1%), mostly through one cell that fell by a fifth. In the learned potential, eight copies of the cell with one molecule lowered it by 0.04 eV (3%) on average, and by up to 0.12 eV, in the 20 that converged. A harder search from another seed gave the same value, to 0.03 eV, in 24 of 28 cells, a lower one in two, a higher one in one, and no path in one. ", "film_alone": {"atoms_in_a_cell": {"Al": 30, "Mg": 15, "O": 60}, "density_g_per_cm3": 3.1, "median_gap_at_Γ_eV": {"r²SCAN+rVV10": 3.99, "rev-vdW-DF2": 3.42, "PBE0-D3(BJ)": 5.84, "r²SCAN": 4.06}}, "definitions": "A cell's path is the lowest that was found on which the gas can go on without end, in any one direction, through the periodic film. A window is a narrow place between two voids, and a top is a maximum of the energy along a path. The barrier to permeation is the highest top's energy minus the free gas's, and is negative where the whole path lies below that. The barrier to diffusion is that top's energy minus the cell's lowest site's, for a gas that has come to equilibrium among the sites. The gas has to stay whole, with no new covalent bond, though it may bind to a metal's ion, and H₂O, NH₃, HF and H₂ to any cation. Nothing here includes pinholes, cracks, grain boundaries, pores wider than a cell or transport after a reaction, any of which can carry far more in a real film. The potential searched the windows, dropping any hop in which the gas reacts, and it alone shows that a path joins up. DFT converged those of its tops that could be the highest, and their rivals, and then relaxed to both sides of the highest. A ring is a loop of the film's bonds at that top. The gas is followed in straight lines from the top to the minima on both sides, and may cross the smallest ring well before or after the top, which counts only if that ring is still whole. A larger ring is also named if one was found around the gas at the top. A top's lowest vibration is taken for the one along the path, and is left out. The gas's vibrations are harmonic, with the film held. One whose force constant is negative or under 0.05 eV/Å² is listed as soft, and is raised to that wherever it's used. The film's strain energy is that of its atoms as they stand, with the gas taken away, minus the relaxed film's. Two of the film's atoms count as bonded up to 0.33 Å beyond their covalent radii's sum, but not a metal to a metal, Si or Ge, nor two cations that only share an edge. A bond is listed as broken or made only if their distance also changes by more than 0.5 Å.", "cells_with_a_value": 5, "doubts": ["Some of these results are doubtful; see the notes after them."], "median_barrier_to_permeation_eV": {"r²SCAN+rVV10": 3.79, "rev-vdW-DF2": 3.94, "PBE0-D3(BJ)": 3.92, "r²SCAN": 4.11}, "methods_with_dispersion_agree_on_that": {"on_the_sign": true, "spread_eV": 0.15, "as_a_percent_of_r²SCAN+rVV10's": 4}, "median_barrier_to_diffusion_eV": {"r²SCAN+rVV10": 2.93, "rev-vdW-DF2": 2.9, "PBE0-D3(BJ)": 2.9, "r²SCAN": 2.9}, "r²SCAN+rVV10's_medians_with_the_gas's_zero-point_energy_eV": {"permeation": 3.86, "diffusion": 2.9}, "rough_permeability": {"about": "By transition-state theory at each cell's highest top alone: (kT/h) × (q_top/q_gas) × exp(−E/kT) × L²/(3V) ÷ RT. E is the barrier to permeation with no zero-point energy, L the path's repeat and V the cell's volume. q_top is the partition function of the gas's vibrations there, less the lowest, and q_gas the free ideal gas's in a unit volume, both from the bottoms of their wells. Every method takes r²SCAN+rVV10's vibrations. For a dilute gas, the flux through a film is this times the difference in pressure, divided by the thickness. It leaves out other paths and tops, tunnelling, the film's own motion and any change in the film on heating. It's therefore uncertain by a power of ten at best, and by many where the barrier is high, the film is cold or the cells differ.", "median_log10_of_mol_per_m_s_Pa": {"25 °C": {"r²SCAN+rVV10": -80.2, "rev-vdW-DF2": -82.8, "PBE0-D3(BJ)": -82.6, "r²SCAN": -85.6}, "200 °C": {"r²SCAN+rVV10": -56.2, "rev-vdW-DF2": -57.8, "PBE0-D3(BJ)": -57.8, "r²SCAN": -59.6}, "400 °C": {"r²SCAN+rVV10": -43.9, "rev-vdW-DF2": -45.1, "PBE0-D3(BJ)": -45.2, "r²SCAN": -46.4}}, "r²SCAN+rVV10's_in_each_cell": {"25 °C": [-97.6, -80.2, -91.5, -79.7, -78.7], "200 °C": [-67.3, -56.2, -63.5, -56.0, -55.5], "400 °C": [-52.0, -43.9, -49.3, -43.9, -43.6]}}, "by_cell": {"cell 1": {"search": "The potential tried 70 windows and relaxed 218 hops among 101 sites, in 89,548 force calls. The path repeats after 10.5 Å. DFT was run at 3 of its 9 tops, and at 3 of rival paths.", "highest_top": {"energy_above_the_free_gas_eV": {"r²SCAN+rVV10": 4.78, "rev-vdW-DF2": 4.99, "PBE0-D3(BJ)": 4.82, "r²SCAN": 5.09}, "r²SCAN+rVV10": {"it_is": "a converged saddle", "zero-point_energy_above_the_free_gas's_eV": 0.07, "gas's_wavenumbers_per_cm": [270, 290, 360, 400, 2300], "gas's_bonds_Å": [1.126], "nearest_contacts_Å": "N···O 2.28, N···O 2.28, N···Al 2.30, N···Mg 2.44, N···O 2.50, N···O 2.53", "gas's_Bader_charge": -0.3, "from_its_centre_to_the_untouched_film's_nearest_atom_Å": 1.63, "film's_largest_move_Å": "O 1.81", "film's_strain_energy_eV": 2.92, "film's_bonds_changed": {"broken": {"Al–O": 2, "Mg–O": 1}, "made": {"Mg–O": 2}}, "gas's_atoms_from_its_centre_Å": "N -0.19 -0.53 0.03; N 0.19 0.53 -0.03", "film's_atoms_within_4_Å_of_that_centre": "O -1.70 1.43 -0.93; O -0.65 1.26 1.97; O 2.42 -0.58 -0.30; Al 1.46 -0.41 -2.05; Al 1.46 -2.12 0.25; Al -2.12 0.42 1.48; Mg -2.08 -0.49 -1.52; O -0.30 0.04 -2.62; O 0.92 -1.40 2.13; Mg 1.08 0.48 2.51; O -2.80 -0.65 0.31; O 1.09 -2.18 -1.57; O 2.08 1.28 -1.86; Al 2.88 1.29 -0.21; Al -0.93 1.75 -2.55; O 0.09 -3.27 0.71; O 2.64 1.28 1.63; Mg -0.89 -2.29 2.34; Al -1.44 -3.30 -0.22; O -2.21 -0.85 2.76; Al -2.57 2.71 -0.17; O -3.16 1.89 1.33; O -2.62 -2.62 -1.35"}}, "barrier_to_diffusion_eV": {"r²SCAN+rVV10": 2.93, "rev-vdW-DF2": 3.02, "PBE0-D3(BJ)": 2.77, "r²SCAN": 2.9}, "the_step_across_that_top_in_r²SCAN+rVV10": {"gas's_move_Å": 2.8, "film's_largest_move_Å": 2.4, "smallest_ring_found_that_the_gas_passes_through": "Al₃Mg₂O₅", "top_above_the_minima_on_its_two_sides,_at_the_relaxations'_settings_eV": [0.26, 2.46]}}, "cell 2": {"search": "The potential tried 71 windows and relaxed 128 hops among 80 sites, in 76,041 force calls. The path repeats after 14.7 Å. DFT was run at 4 of its 12 tops, and at 8 of rival paths.", "highest_top": {"energy_above_the_free_gas_eV": {"r²SCAN+rVV10": 3.79, "rev-vdW-DF2": 3.94, "PBE0-D3(BJ)": 3.78, "r²SCAN": 4.11}, "r²SCAN+rVV10": {"it_is": "the highest of a few structures that were relaxed across the path, as no saddle converged near the proposed one", "zero-point_energy_above_the_free_gas's_eV": 0.06, "gas's_wavenumbers_per_cm": [150, 230, 340, 370, 2420], "gas's_bonds_Å": [1.115], "nearest_contacts_Å": "N···Mg 2.17, N···O 2.37, N···O 2.42, N···O 2.46, N···O 2.59, N···Mg 2.61", "gas's_Bader_charge": -0.19, "from_its_centre_to_the_untouched_film's_nearest_atom_Å": 1.59, "film's_largest_move_Å": "O 1.12", "film's_strain_energy_eV": 2.79, "film's_bonds_changed": {"broken": {"Al–O": 1, "Mg–O": 2}, "made": {"Al–O": 2, "Mg–O": 3}}, "gas's_atoms_from_its_centre_Å": "N -0.44 -0.26 0.21; N 0.44 0.26 -0.21", "film's_atoms_within_4_Å_of_that_centre": "O -1.22 -0.36 -2.12; Mg 0.51 0.57 -2.36; O 2.41 -0.38 0.93; O -0.12 -1.71 2.13; Al 1.43 -0.94 2.22; O -1.18 0.94 2.38; O -0.12 2.83 -0.51; Al -2.62 0.06 -1.20; Mg -1.93 -0.96 2.24; O 0.38 -2.86 -1.23; O -3.08 -0.77 0.40; Al -0.60 -1.97 -2.50; O 1.00 -1.16 -2.99; Al 3.22 1.04 0.31; O 2.63 2.06 -0.99; Al 1.93 -2.30 -2.00; Al 1.30 3.09 -1.48; O -2.83 1.72 -1.63; O 1.35 0.32 3.45; Al 0.15 1.65 3.36; O 3.15 -1.97 -0.86; O 0.49 2.38 -2.95; Al -2.57 1.97 2.22; Al -0.33 -3.44 1.92; Mg -1.43 3.10 -2.04; O -2.26 -2.70 -1.84"}}, "barrier_to_diffusion_eV": {"r²SCAN+rVV10": 3.33, "rev-vdW-DF2": 3.36, "PBE0-D3(BJ)": 3.25, "r²SCAN": 3.31}}, "cell 3": {"search": "The potential tried 70 windows and relaxed 152 hops among 86 sites, in 69,171 force calls. The path repeats after 10.3 Å. DFT was run at 1 of its 16 tops, and at 1 of rival paths.", "highest_top": {"energy_above_the_free_gas_eV": {"r²SCAN+rVV10": 4.43, "rev-vdW-DF2": 4.51, "PBE0-D3(BJ)": 4.51, "r²SCAN": 4.75}, "r²SCAN+rVV10": {"it_is": "a converged saddle", "zero-point_energy_above_the_free_gas's_eV": 0.07, "gas's_wavenumbers_per_cm": [240, 310, 330, 390, 2310], "gas's_bonds_Å": [1.126], "nearest_contacts_Å": "N···Mg 2.26, N···O 2.26, N···Al 2.29, N···O 2.33, N···O 2.38, N···Al 2.54", "gas's_Bader_charge": -0.24, "from_its_centre_to_the_untouched_film's_nearest_atom_Å": 1.09, "film's_largest_move_Å": "O 1.22", "film's_strain_energy_eV": 2.53, "part_of_that_which_stays_once_the_film_is_relaxed_without_the_gas_eV": 0.71, "film's_bonds_changed": {"broken": {"Al–O": 2, "Mg–O": 3}, "made": {"Al–O": 1, "Mg–O": 3}}, "gas's_atoms_from_its_centre_Å": "N -0.21 -0.17 -0.50; N 0.21 0.17 0.50", "film's_atoms_within_4_Å_of_that_centre": "O 0.61 2.06 -0.67; Al -0.81 -1.69 1.36; O -2.18 -1.10 0.31; O 1.02 -1.96 1.15; Al -0.81 2.49 0.30; Al 1.88 1.06 -1.57; Mg -2.26 -0.05 -1.42; Al 2.25 -1.60 -0.13; O 2.81 0.11 -0.23; O 1.49 -1.76 -1.66; O -2.32 1.93 -0.50; O -1.12 -0.82 2.80; O -1.11 2.21 2.07; O 1.16 0.71 -3.20; O -1.64 1.35 -2.97; O -2.33 -1.75 -2.28; O -1.30 -3.34 1.13; Mg -2.14 -3.07 -0.70; O 1.08 1.12 3.59; Al -3.72 -0.76 1.04; Al 0.06 -0.34 3.98"}}, "barrier_to_diffusion_eV": {"r²SCAN+rVV10": 2.57, "rev-vdW-DF2": 2.5, "PBE0-D3(BJ)": 2.61, "r²SCAN": 2.57}, "the_step_across_that_top_in_r²SCAN+rVV10": {"gas's_move_Å": 4.3, "film's_largest_move_Å": 1.3, "smallest_ring_found_that_the_gas_passes_through": "Al₄MgO₅", "top_above_the_minima_on_its_two_sides,_at_the_relaxations'_settings_eV": [1.51, 2.04]}}, "cell 4": {"search": "The potential tried 72 windows and relaxed 120 hops among 74 sites, in 63,713 force calls. The path repeats after 10.2 Å. DFT was run at 3 of its 6 tops, and at 3 of rival paths.", "highest_top": {"energy_above_the_free_gas_eV": {"r²SCAN+rVV10": 3.74, "rev-vdW-DF2": 3.84, "PBE0-D3(BJ)": 3.92, "r²SCAN": 4.08}, "r²SCAN+rVV10": {"it_is": "a converged saddle", "zero-point_energy_above_the_free_gas's_eV": 0.06, "gas's_wavenumbers_per_cm": [180, 230, 320, 410, 2300], "gas's_bonds_Å": [1.126], "nearest_contacts_Å": "N···Mg 2.11, N···O 2.19, N···Al 2.46, N···O 2.47, N···O 2.51, N···Mg 2.53", "gas's_Bader_charge": -0.24, "from_its_centre_to_the_untouched_film's_nearest_atom_Å": 1.55, "film's_largest_move_Å": "O 1.32", "film's_strain_energy_eV": 2.26, "part_of_that_which_stays_once_the_film_is_relaxed_without_the_gas_eV": 0.23, "film's_bonds_changed": {"broken": {"Al–O": 2, "Mg–O": 4}, "made": {"Al–O": 2, "Mg–O": 3}}, "gas's_atoms_from_its_centre_Å": "N -0.13 -0.54 0.10; N 0.13 0.54 -0.10", "film's_atoms_within_4_Å_of_that_centre": "Mg -2.18 -0.10 0.35; O 2.27 0.12 -0.37; O -1.84 0.09 -1.62; Al 2.05 -0.84 1.19; O 0.72 -0.80 2.40; Mg 1.70 1.12 -2.00; O -2.29 1.80 0.37; O -1.71 -0.34 2.45; Al -1.58 -1.40 -2.43; Mg -1.95 2.11 -1.62; Al -0.81 -1.96 2.61; Al -0.30 0.47 3.49; O 0.21 1.68 -3.22; O 2.46 -2.54 0.85; Al -1.64 2.77 1.73; O -0.26 2.15 2.96; Al 3.51 1.28 0.18; O -3.46 -1.42 -0.24; O -1.25 -3.08 -1.73; O 1.28 3.14 -1.59; O -0.17 -1.38 -3.52; O 3.44 0.14 1.72"}}, "barrier_to_diffusion_eV": {"r²SCAN+rVV10": 2.83, "rev-vdW-DF2": 2.82, "PBE0-D3(BJ)": 2.9, "r²SCAN": 2.83}, "the_step_across_that_top_in_r²SCAN+rVV10": {"gas's_move_Å": 3.8, "film's_largest_move_Å": 0.9, "smallest_ring_found_that_the_gas_passes_through": "Al₃Mg₃O₆", "top_above_the_minima_on_its_two_sides,_at_the_relaxations'_settings_eV": [2.19, 1.81]}}, "cell 5": {"search": "The potential tried 70 windows and relaxed 129 hops among 84 sites, in 71,787 force calls. The path repeats after 10.5 Å. DFT was run at 3 of its 10 tops, and at 13 of rival paths.", "highest_top": {"energy_above_the_free_gas_eV": {"r²SCAN+rVV10": 3.67, "rev-vdW-DF2": 3.69, "PBE0-D3(BJ)": 3.84, "r²SCAN": 4.0}, "r²SCAN+rVV10": {"it_is": "a converged saddle", "zero-point_energy_above_the_free_gas's_eV": 0.07, "gas's_wavenumbers_per_cm": [220, 310, 350, 460, 2330], "gas's_bonds_Å": [1.123], "nearest_contacts_Å": "N···O 2.21, N···Mg 2.30, N···O 2.32, N···O 2.34, N···Mg 2.34, N···Al 2.49", "gas's_Bader_charge": -0.32, "from_its_centre_to_the_untouched_film's_nearest_atom_Å": 1.71, "film's_largest_move_Å": "O 0.79", "film's_strain_energy_eV": 2.09, "film's_bonds_changed": {"broken": {"Mg–O": 3}, "made": {"Al–O": 3}}, "gas's_atoms_from_its_centre_Å": "N 0.22 0.01 -0.52; N -0.22 -0.01 0.52", "film's_atoms_within_4_Å_of_that_centre": "O -1.85 1.48 0.51; O 0.99 -2.19 -0.38; O 1.47 -0.14 2.11; Al 1.81 -1.54 1.16; O -1.86 -0.08 -1.97; Mg 1.51 -1.19 -1.99; Mg -1.67 -1.95 -1.16; Al -0.54 2.62 0.90; Mg -1.69 0.43 2.29; Al -0.57 0.86 -2.72; O -2.79 -1.08 0.16; O 0.38 2.17 -2.04; O 1.39 2.65 0.58; O 2.65 0.59 -1.42; Al 1.91 2.17 -1.13; Al -3.03 0.66 -0.59; O -0.49 2.08 2.61; O -1.68 -1.51 2.64; O 0.40 -0.44 -3.52; Al 1.05 0.95 3.42; O 3.47 -1.54 0.51; Al -2.84 -2.15 1.53"}}, "barrier_to_diffusion_eV": {"r²SCAN+rVV10": 3.02, "rev-vdW-DF2": 2.9, "PBE0-D3(BJ)": 3.13, "r²SCAN": 3.02}, "the_step_across_that_top_in_r²SCAN+rVV10": {"gas's_move_Å": 1.8, "film's_largest_move_Å": 1.4, "smallest_ring_found_that_the_gas_passes_through": "Al₅MgO₆", "top_above_the_minima_on_its_two_sides,_at_the_relaxations'_settings_eV": [0.68, 0.48]}}}, "notes_on_the_results": {"doubts": ["The search in cell 1 stopped at its limit, so a lower path is more likely to have been missed there.", "At cell 1's lowest site, the gas has taken 0.3 of an electron, so it's partly an ion, which semilocal functionals tend to favour.", "The relaxations from the two sides of cell 2's highest top ended in about the same place, so DFT hasn't shown what it joins.", "The search in cell 2 stopped at its limit, so a lower path is more likely to have been missed there.", "The search in cell 3 stopped at its limit, so a lower path is more likely to have been missed there.", "The search in cell 4 stopped at its limit, so a lower path is more likely to have been missed there.", "At cell 5's highest top, the gas has taken 0.3 of an electron, so it's partly an ion, which semilocal functionals tend to favour.", "In cell 5, r²SCAN+rVV10 failed at 1 of the proposed tops, which the path then had to avoid, so it may be too high.", "The search in cell 5 stopped at its limit, so a lower path is more likely to have been missed there."]}, "run_times": ["r²SCAN+rVV10 relaxation and vibrations of the free gas, in VASP (2 atoms): 443 s on 16 vCPUs (Intel Xeon).", "single points in r²SCAN+rVV10, then rev-vdW-DF2, then r²SCAN, then PBE0-D3(BJ), in VASP, 16 runs (2 to 107 atoms): 156 to 1,911 s each on 16 vCPUs (AMD EPYC, Intel Xeon).", "r²SCAN+rVV10 relaxation of the film alone, in VASP, 13 runs (105 atoms): 123 to 739 s each on 16 vCPUs (AMD EPYC, Intel Xeon).", "the search for sites and paths with the learned potential PET-MAD-S 1.6, 5 runs (107 atoms): 6,358 to 11,064 s each on 16 vCPUs (AMD EPYC, Intel Xeon).", "r²SCAN+rVV10 relaxation of the gas at a site, in VASP, 13 runs (107 atoms): 202 to 386 s each on 16 vCPUs (AMD EPYC, Intel Xeon).", "r²SCAN+rVV10 search for the saddle at a top, in VASP, 42 runs (107 atoms): 300 to 2,675 s each on 16 vCPUs (AMD EPYC, Intel Xeon).", "r²SCAN+rVV10 relaxations from both sides of the highest top, in VASP, 5 runs (107 atoms): 1,197 to 2,317 s each on 16 vCPUs (AMD EPYC, Intel Xeon).", "single points in r²SCAN+rVV10, in VASP, 10 runs (105 atoms): 134 to 257 s each on 16 vCPUs (AMD EPYC, Intel Xeon).", "r²SCAN+rVV10 vibrations of the gas in the held film, in VASP, 10 runs (107 atoms): 528 to 1,473 s each on 16 vCPUs (AMD EPYC, Intel Xeon)."]}